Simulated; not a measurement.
{"formula": "FeIr5In4", "space_group": "P4/mmm", "property": "plasma frequency and Fermi velocity", "method": {"name": "r²SCAN", "program": "The DFT code and BoltzTraP2 26.3.1", "known_error": "In our tests on 28 metals, its plasma frequencies missed the measured ones by 13% in the median and were mostly too high, most of all in the magnets Fe and FeSn, at 1.7 and 2.6 times the measured."}, "notes": ["BoltzTraP2 interpolated the bands from 506 irreducible k-points. The sums over the Fermi surface are at 300 K, without spin–orbit coupling. The plasma frequency is Drude's, unscreened. All electrons are taken to have one mean free path λ, which isn't calculated. Correlations that make electrons heavier are left out.", "These are the figures of the magnetic order that is given, and can change much with that order.", "The remaining notes are on the crystal's structure and ground state.", "r²SCAN puts the magnetic metals Cr, Fe and Co too low in energy beside many of their compounds, so one that has been made can seem unstable, most of all where that element is among its competing phases.", "r²SCAN can give a metal moments that are too large, or that the real one lacks, and can choose the wrong order."], "caution": "The crystal's structure or ground state is in some doubt; see the notes after the results.", "values": {"plasma_frequency_eV": 3.88, "rms_fermi_velocity_1e5_m_per_s": 4.93, "resistivity_times_mean_free_path_1e-16_ohm_m2": 17.9, "lowest_plasma_frequency_eV": 2.54, "highest_plasma_frequency_eV": 4.39, "resistivity_times_mean_free_path_along_best_axis_1e-16_ohm_m2": 14.2, "resistivity_times_mean_free_path_along_worst_axis_1e-16_ohm_m2": 37.7}, "structure": {"cell": {"a": 3.051, "c": 17.336}, "sites": [["Fe", "1a", 0, 0, 0], ["Ir", "1d", 0.5, 0.5, 0.5], ["Ir", "2h", 0.5, 0.5, 0.0839], ["Ir", "2h", 0.5, 0.5, 0.2928], ["In", "2g", 0, 0, 0.1901], ["In", "2g", 0, 0, 0.3966]], "relaxed_in": "r²SCAN", "starting_structure": "a guess, made by putting other elements into a known structure and scaling its cell"}, "ground_state": {"method": "r²SCAN", "program": "dft", "energy_above_hull_meV_per_atom": 72, "magnetic_order": "antiferromagnetic", "kind_of_order_is_decided_in_this_method": false}, "notes_on_the_results": {"notes": ["The plasma frequency is 4.39 eV in the ab plane and 2.54 along c, with a root mean square of 3.88. On their own k-mesh, these sums have 0.38 states per eV and atom at the Fermi level.", "The resistivity times λ is 14.2 × 10⁻¹⁶ Ω m² in the ab plane and 37.7 along c, with a harmonic mean of 17.9.", "The remaining notes are on the crystal's structure and ground state.", "The magnetic order is undecided, since the lowest states are too close to rank with confidence."]}, "run_times": {"this_property": ["r²SCAN single point with band energies, 8 runs (20 atoms, 256 k-points, spin-polarised): from 31 s (bands at 42 k-points) to 2.8 min (bands at 320 k-points) on 16 vCPUs (AMD EPYC), summing to 13 min.", "BoltzTraP2, band interpolation and Boltzmann transport, 4 runs (20 atoms): from 11 s (42 bands, 42 irreducible k-points) to 16 s (46 bands, 506 irreducible k-points) on 4 vCPUs (AMD EPYC), summing to 54 s.", "Together these used 3.6 vCPU-hours."]}}